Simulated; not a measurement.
{"material": "amorphous Mg₂Pr₂O₅ on GaN", "family": "amorphous insulators on GaN and silicon carbide", "design": {"channel": "GaN", "host": "Pr", "guest": "Mg", "share": 0.5, "nitrogen": 0}, "what": "band alignment of amorphous Mg₂Pr₂O₅ on GaN(0001)", "method": "The line-up is the mean of 10 stacks in r²SCAN, and the insulator's edges are the median of 6 vibrating cells in dielectric-dependent PBE0. All were quenched with the learned potential PET-MAD. The channel's edges are HSE06's, with spin–orbit coupling. The code is our DFT code, but for the channel's lattice and spin–orbit shift and the permittivity, which are VASP's. The interfaces are abrupt, with no interlayer. A stack has a gap if r²SCAN gives it over 0.3 eV at its one k-point. The others are averaged in, and the barriers are unsound if they are the majority. The optical permittivity is from r²SCAN in VASP.", "check_against_measurements": {"summary": "Barriers for holes were compared with 18 photoemission values from three groups, mostly of simple oxides on GaN. A change of insulator within one group's values was 0.63 eV off, against 1.03 eV for predicting no change, but among the metal oxides alone it was hardly better than predicting no change. Barriers for electrons failed the same check (1.6 eV off, no better than no change), and oxynitrides, the interface's own dipole and the other properties are unchecked.", "properties": {"barrier for holes": {"bar": "missed, with an error in a change of 0.63 eV, where 0.5 was allowed and predicting no change gives 1.03", "least_change_taken_as_resolved": "0.65 eV"}}, "failed": {"barrier for electrons": "an error in a change of 1.63 eV, against a bar of 0.50 and 1.60 for predicting no change"}}, "known_limit": "Against 12 measured cases on GaN and SiC, ten of this method's conduction edges were within about 0.8 eV, as often high as low. MgO's was about 3 eV too low, and that of an oxide of Al and Ti 1.5 eV too high. So a change in the barrier for electrons between insulators was no better than predicting none. Where our DFT code holds a lanthanide's 4f shell in the core, it uses pslibrary's PAW files with an added f projector. That projector was set by agreement with VASP, so a repeat in VASP isn't wholly independent.", "caveats": ["The learned potential treated Pr as La. DFT has Pr with its 4f shell in the core, so the edges leave out any 4f levels.", "By our own rule, a cell is partly crystallised if its cations' strongest Bragg peak is over half a perfect crystal's. Glassy ones have 0.15 to 0.4 of it, and some lie between.", "The hybrid's gaps of these glasses can miss those of real films by about 2 eV either way. Silica's is 9.9 eV against a measured 8.9 (Afanas'ev and Stesmans, 2000), and MgO's barriers on GaN are 2.3 eV for holes and 0.1 for electrons, against a measured 1.2 and 2.8 (Supardan and colleagues, 2019)."], "against_photoemission": "This very pair wasn't compared. In the check's MgO on GaN, the insulator's conduction edge over the channel's valence edge is 2.91 eV below one group's measured value, and the barrier for holes is 1.12 eV above one group's measured value. This design may miss by another amount.", "percent_of_stacks_with_a_gap": 100.0, "channel_gap_ev": 3.154, "values": {"electron_barrier_ev": 1.213, "hole_barrier_ev": 0.794, "insulator_gap_ev": 5.161, "density_g_cm3": 5.057, "optical_permittivity": 3.679}, "standard_errors_of_sampling": {"electron_barrier_ev": 0.144, "hole_barrier_ev": 0.117, "insulator_gap_ev": 0.091, "density_g_cm3": 0.054, "optical_permittivity": 0.031}, "partly_crystallised_but_counted_with_the_rest": {"stacks": "0 of 10", "cells_of_the_glass": "0 of 6"}, "definitions": "The barrier for holes is the channel's valence edge less the insulator's, and that for electrons is the insulator's conduction edge less the channel's. By our own rule, the glass's valence edge passes over one filled level for every 20 anions, which in oxides usually puts it 0.2 to 0.7 eV under the highest, and with nitrogen can put it further. Its conduction edge passes over up to as many empty levels that are spread over fewer than ten atoms.", "run_times": ["r²SCAN and HSE06 on the channel's crystal in our DFT code (4 atoms): 11 s on 16 vCPUs (Intel Xeon).", "melt, quench and vibrations of the glass with PET-MAD, 6 runs (108 atoms): 841 to 1,004 s each on 4 vCPUs (Intel Xeon).", "r²SCAN relaxation of the glass in our DFT code, 6 runs (108 atoms): 137 to 1,464 s each on 16 vCPUs (AMD EPYC, Intel Xeon).", "levels of the glass in our DFT code, once with HSE06 and twice with dielectric-dependent PBE0, 6 runs (108 atoms): 282 to 1,010 s each on 16 vCPUs (AMD EPYC, Intel Xeon).", "melt and quench of the insulator on the channel with PET-MAD, 10 runs (285 atoms): 1,352 to 2,229 s each on 16 vCPUs (AMD EPYC).", "r²SCAN relaxation of the stack in our DFT code, 10 runs (375 atoms): 516 to 1,928 s each on 16 vCPUs (AMD EPYC, Intel Xeon)."]}